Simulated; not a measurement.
{"formula": "CeAg2Sc2S6", "space_group": "C2/m", "property": "effective masses", "method": {"name": "r²SCAN without spin–orbit coupling or phonons, as the bare bands' conductivity masses, averaged over each edge's carriers at 300 K", "program": "The DFT code and BoltzTraP2 26.3.1"}, "notes": ["A carrier's mass is the harmonic mean over directions.", "The distance to the next band is the least at one k-point, among the states within 0.1 eV of the edge.", "A density-of-states mass gives the effective density of states at 300 K, and can lie under the conductivity mass where a band isn't parabolic.", "Values are capped at 50 mₑ. A heavier mass is only rough, and the interpolation's noise can make it far too light.", "Coordinates of k are in the reciprocal axes of the conventional cell.", "The remaining notes are on the crystal's structure and ground state.", "r²SCAN leaves the 4f electron of trivalent Ce at the Fermi level, which can make an insulator a metal. A partly filled 4f shell has several states in r²SCAN, and a calculation can end in one that is up to 0.1 eV per atom above the lowest.", "r²SCAN puts Cu's and Ag's filled d levels too high, so such a compound's gap is typically 0.6 to 1.1 eV too narrow, and can close."], "caution": "Some of these results are doubtful; see the notes after them.", "structure": {"cell": {"a": 6.638, "b": 11.645, "c": 6.428, "beta": 101.24}, "sites": [["Ag", "4g", 0, 0.13, 0], ["Ce", "2c", 0, 0, 0.5], ["Sc", "4h", 0, 0.3345, 0.5], ["S", "4i", 0.3037, 0, 0.2735], ["S", "8j", 0.2137, 0.1759, 0.7241]], "relaxed_in": "r²SCAN", "starting_structure": "a calculated one from the Alexandria database"}, "values": {"electron_mass_mₑ": 44, "electron_masses_by_direction_mₑ": {"normal to the ab plane": 23, "along a": "over 50", "along b": "over 50"}, "electron_density_of_states_mass_mₑ": 20, "effective_density_of_conduction_states_at_300_K_per_cm3": 2.2e+21, "conduction_bottom_at": "near k = (0.33, 1, −0.38)", "distance_to_the_next_conduction_band_eV": 0.14, "hole_mass_mₑ": 0.91, "hole_masses_by_direction_mₑ": {"at 5° from the normal to the ab plane": 0.59, "at 5° from a": 0.8, "along b": 2.6}, "hole_density_of_states_mass_mₑ": 1.7, "effective_density_of_valence_states_at_300_K_per_cm3": 5.8e+19, "valence_top_at": "near k = (0.5, 0, −0.12)", "distance_to_the_next_valence_band_eV": 0.47}, "ground_state": {"method": "r²SCAN", "program": "dft", "energy_above_hull_meV_per_atom": 42, "magnetic_order": "none"}, "notes_on_the_results": {"notes": ["Electrons, whose edge lies at a point near k = (0.33, 1, −0.38): 22.9 mₑ normal to the ab plane, 60 along a and 120 along b, with a harmonic mean of 43.7. Their density-of-states mass, with all bands and valleys, is 20.0 mₑ. At the edge's own wavevector, the next band lies 0.22 eV higher. Among the states within 0.1 eV of the edge, that vertical distance falls to about 0.14 eV.", "HSE06 puts the conduction bottom at zone-boundary point k = (0, 1, 0.5), so the electrons' masses may differ from these.", "The gap of these bands, 0.82 eV, is well under HSE06's with spin–orbit coupling, 1.76, so their edges may be other states than the real ones, or have other shapes.", "The conduction band may be cerium's 4f, which r²SCAN misplaces.", "The remaining notes are on the crystal's structure and ground state.", "Its Ce comes out tetravalent, with no moment, which is doubtful in a compound without N, O, F or Cl: in our tests Ce was trivalent in all 30 such compounds that had a gap and a measured structure, though most of their formulas ask for that. So the real crystal, if it exists, may have moments on Ce, and then a narrower gap or none, whatever the method's usual error."], "on_the_method": {"known_error": "We have no test on bands as narrow as its electrons', whose masses depend strongly on the functional, and whose real carriers often hop as small polarons."}}, "run_times": {"this_property": ["r²SCAN single point with band energies, 5 runs (11 atoms, 96 k-points): from 15 s (bands at 75 k-points) to 28 s (bands at 320 k-points) on 16 vCPUs (Intel Xeon), summing to 1.7 min.", "r²SCAN single point with band energies (11 atoms, 96 k-points, bands at 1 k-point): 21 s on 4 vCPUs (Intel Xeon).", "BoltzTraP2, band interpolation and Boltzmann transport (11 atoms, 8 bands, 593 irreducible k-points): 6 s on 4 vCPUs (AMD EPYC).", "Together these used 30 vCPU-minutes."]}}